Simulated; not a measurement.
{"formula": "Rb3ClF2", "space_group": "Immm", "property": "band gap", "method": {"name": "HSE06, without phonons or spin–orbit coupling, but for the values that name the coupling", "program": "dft"}, "values": {"band_gap_eV": 6.4, "gap_type": "direct", "valence_top_at": "Γ", "conduction_bottom_at": "Γ", "least_direct_gap_eV": 6.4, "band_gap_with_spin_orbit_eV": 6.39}, "structure": {"cell": {"a": 4.188, "b": 5.468, "c": 14.194}, "sites": [["Rb", "2a", 0, 0, 0], ["Rb", "4j", 0.5, 0, 0.3099], ["Cl", "2c", 0.5, 0.5, 0], ["F", "4i", 0, 0, 0.1883]], "relaxed_in": "r²SCAN+rVV10", "starting_structure": "a calculated one from the Alexandria database"}, "ground_state": {"method": "r²SCAN+rVV10", "program": "dft", "energy_above_hull_meV_per_atom": 37, "band_gap_eV": 5.52, "magnetic_order": "none"}, "notes_on_the_results": {"notes": ["The gap with spin–orbit coupling is HSE06's, less the 0.01 eV that the coupling takes from the gap in r²SCAN on this structure."], "on_the_method": {"known_error": "In our tests on 19 halides to which it gave over 6 eV, HSE06 was 2 eV narrower than the measured gap on average."}}, "run_times": {"this_property": ["HSE06 single point with band energies (6 atoms, 48 k-points, bands at 3 k-points): 20 s on 16 vCPUs (Intel Xeon).", "r²SCAN single point, 2 runs (6 atoms): 8 s (72 k-points) and 9 s (240 k-points) on 4 vCPUs (Intel Xeon).", "r²SCAN single point with band energies, 2 runs (6 atoms, 72 k-points): 6 s (bands at 78 k-points) and 7 s (bands at 4 k-points) on 4 vCPUs.", "r²SCAN+SOC single point with band energies (6 atoms, 72 k-points, with a search for the band edges over many further k-points): 8 s on 16 vCPUs (Intel Xeon).", "Together these used 9.5 vCPU-minutes.", "Of these, the runs added for a study of the band edges with spin–orbit coupling (methods run: r²SCAN, r²SCAN+SOC) used 4.1 vCPU-minutes.", "A calculation may also rest on runs that weren't added for it."]}}